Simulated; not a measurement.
{"formula": "Ta8Fe", "space_group": "I4/mmm", "property": "surface energy and work function", "of": {"face": "(1 0 0)", "termination": "3 Ta, with Ta2Fe at 1.59 Å beneath it as cut"}, "method": {"name": "r²SCAN on a slab", "program": "dft", "known_error": "In our r²SCAN tests on four faces of Fe and Ni, work functions were 0.25 to 1.0 eV too low, and Fe's mean surface energy matched measurement; other magnets' are untested."}, "notes": ["The slab was started in the crystal's magnetic order, and no other was tried at the face.", "The surface stress is rough: in our test on one face of a metal, it went from 0.8 to 1.9 N/m with the mesh and the thickness.", "The moments are sizes, for each element's outermost atoms, however deep those lie. Each is within a sphere whose radius is about 0.4 of its atom's shortest bond, so a change in that bond at the face changes the value by that alone.", "The cut breaks 50.2 Ta–Ta (2.81 to 3.31 Å) and 6.3 Ta–Fe (3.24 Å) bonds per nm², for the two new faces together.", "The slab is bare and stoichiometric. A learned potential (PET-OMat) chose its cut and starting positions, from which r²SCAN relaxed it. A reconstruction may have been missed, and no other thickness was tried.", "The values leave out spin–orbit coupling.", "The remaining notes are on the crystal's structure and ground state.", "r²SCAN puts the magnetic metals Cr, Fe and Co too low in energy beside many of their compounds, so one that has been made can seem unstable, most of all where that element is among its competing phases.", "r²SCAN can give a metal moments that are too large, or that the real one lacks, and can choose the wrong order."], "caution": "The crystal's structure or ground state is in some doubt; see the notes after the results.", "values": {"surface_energy_J_per_m2": 2.8, "work_function_eV": 3.9, "tensile_surface_stress_averaged_over_directions_N_per_m": 2.6, "outer_atoms_move_out_from_slab_middle_A": {"Ta": -0.15}, "moment_within_spheres_of_topmost_atoms_μB": {"Fe": 1.99}, "their_moment_within_spheres_in_the_crystal_μB": {"Fe": 1.81}}, "structure": {"cell": {"a": 9.749, "c": 3.269}, "sites": [["Ta", "8h", 0.339, 0.339, 0], ["Ta", "8i", 0.3325, 0, 0], ["Fe", "2a", 0, 0, 0]], "relaxed_in": "r²SCAN", "starting_structure": "a calculated one from the Alexandria database", "slab": {"atoms": 54, "thickness_A": 14.6, "surface_cell": {"a": 3.27, "b": 19.5, "gamma": 90.0}}}, "ground_state": {"method": "r²SCAN", "program": "dft", "energy_above_hull_meV_per_atom": 51, "magnetic_order": "antiferromagnetic", "kind_of_order_is_decided_in_this_method": false}, "notes_on_the_results": {"notes": ["The remaining notes are on the crystal's structure and ground state.", "The magnetic order is undecided, since the lowest states are too close to rank with confidence.", "In its magnetic order, a distortion strains the crystal by up to 0.2%, which is averaged out in the structure that is given."]}, "run_times": {"this_property": ["The learned potential PET-OMat, first guess at the structure, which DFT may not use (18 atoms): 8 s on 4 vCPUs (Intel Xeon).", "The learned potential PET-OMat, screening and relaxations of candidate slabs, 3 runs (at most 96 atoms): from 42 s (1 face) to 3.4 min (9 faces) on 16 vCPUs, summing to 4.8 min.", "r²SCAN relaxation in a fixed cell, 3 runs (spin-polarised, cell with vacuum): from 78 s (18 atoms, 72 k-points, 5 steps) to 6.1 min (72 atoms, 18 k-points, 7 steps) on 16 vCPUs, summing to 9.8 min.", "r²SCAN single point, 4 runs (18 atoms, spin-polarised): from 5.2 min (680 k-points) to 25 min (672 k-points) on 4 vCPUs, summing to 48 min.", "r²SCAN single point, 2 runs (spin-polarised, cell with vacuum): 3.0 min (54 atoms, 51 k-points) and 5.0 min (72 atoms, 32 k-points) on 16 vCPUs (Intel Xeon).", "Together these used 9.2 vCPU-hours.", "These runs were for 3 cuts of its faces together."]}}